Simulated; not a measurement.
{"formula": "Cu3CdTi4O12", "space_group": "Im-3", "property": "band gap and magnetic moments under pressure", "method": {"name": "r²SCAN, from cells of slightly less and more volume with the shape and atoms relaxed, at 0 K", "program": "dft", "known_error": "In our tests of r²SCAN on nine mostly stiff crystals without moments, the gap's dE/d ln V was on average 1.0 eV from the measured one and its dE/dP 7 meV per GPa, though a soft crystal's error per GPa can be many times that, and those tests say nothing of a magnet's slopes."}, "notes": ["The remaining notes are on the crystal's structure and ground state.", "r²SCAN can choose the wrong magnetic order, or give one to a crystal that really has none."], "caution": "Some of these results are doubtful; see the notes after them.", "values": {"gap_slope_with_pressure_meV_per_GPa": -0.8, "gap_slope_with_log_volume_eV": 0.19, "least_direct_gap_slope_with_log_volume_eV": 0.29, "log_moment_slope_with_log_volume": 0.23, "hydrostatic_bulk_modulus_GPa": 232}, "structure": {"cell": {"a": 7.384}, "sites": [["Cu", "6b", 0, 0.5, 0.5], ["Cd", "2a", 0, 0, 0], ["Ti", "8c", 0.25, 0.25, 0.25], ["O", "24g", 0, 0.1782, 0.3047]], "relaxed_in": "r²SCAN", "starting_structure": "a measured one from the Crystallography Open Database"}, "ground_state": {"method": "r²SCAN", "program": "dft", "energy_above_hull_meV_per_atom": 32, "band_gap_eV": 1.22, "magnetic_order": "antiferromagnetic"}, "notes_on_the_results": {"notes": ["With 2% less and more volume (steps of 0.02 in ln V), and the shape and atoms relaxed, in the same magnetic order, the pressure changes by +4.85 and −4.44 GPa, which is a bulk modulus of 232 GPa.", "The r²SCAN gap changes by −5 meV when squeezed and by +3 meV when stretched, so dE/d ln V is 0.19 eV and dE/dP is −0.8 meV per GPa.", "The least direct gap changes by −7 meV when squeezed and by +5 meV when stretched, so its dE/d ln V is 0.29 eV and its dE/dP is −1.2 meV per GPa.", "The integral of the spin density's size, which is 0.15 μB per atom, changes by −0.47% when squeezed and by +0.47% when stretched, so d ln m/d ln V is 0.23.", "A slope of under 1 eV in the volume is within the method's error, so even its sign is unsure.", "The remaining notes are on the crystal's structure and ground state.", "Without a U, the gap in r²SCAN of a compound with moments on an open d shell can be several times too narrow."]}, "run_times": {"this_property": ["r²SCAN relaxation in a fixed cell, 3 runs (40 atoms, 5×5×5 k-mesh, spin-polarised, 3 steps): 36 to 37 s each on 16 vCPUs (AMD EPYC), summing to 1.8 min.", "r²SCAN single point with band energies, 3 runs (40 atoms, 5×5×5 k-mesh, bands at 20 k-points, spin-polarised): 24 to 28 s each on 16 vCPUs (AMD EPYC), summing to 79 s.", "Together these used 50 vCPU-minutes."]}}